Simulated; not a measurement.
{"formula": "C34H32N4O8Zn2", "space_group": "P-1", "property": "relaxed structure and formation energy", "method": {"name": "r²SCAN+rVV10", "program": "dft", "known_error": "On molecular and organic crystals with hydrogen in our tests, none with a Hubbard U, it put 14 formation energies 0.1 eV per atom below their measured enthalpies, and made volumes 5% too small, on average. Its competing phases and elements may have used any of our builds. Put on one zero, their energies agreed within 0.13 meV per atom in nine of ten, but about one magnetic run in fifty ended in another state."}, "notes": ["The hull is built from a list of measured and predicted phases of these elements, in the same method. Most of those were relaxed by a learned potential and then loosely by DFT, which in a few left the potential's cell as it was.", "The formation energy leaves out zero-point energy, which matters with so much hydrogen.", "An organic compound can lie far above the hull and still keep, since its bonds change only over high barriers.", "The groups are judged by their atoms' distances, and leave out bonds to metals.", "A label such as N1 counts that element's sites, in the structure's order.", "The formation energy is relative to N₂ molecules, H₂ molecules, hcp Zn, graphite and O₂ molecules.", "Our list of phases has no other structure of this formula, so none was compared.", "The gap in r²SCAN+rVV10 is typically 20 to 30% too narrow, by our tests."], "structure": {"cell": {"a": 7.748, "b": 10.185, "c": 10.252, "alpha": 91.76, "beta": 107.42, "gamma": 106.31}, "sites": [["N", "2i", 0.1339, 0.0297, 0.1364], ["N", "2i", 0.2737, 0.8369, 0.5912], ["H", "2i", 0.0378, 0.8202, 0.0494], ["H", "2i", 0.0425, 0.8669, 0.8188], ["H", "2i", 0.0533, 0.9191, 0.5625], ["H", "2i", 0.1176, 0.893, 0.2886], ["H", "2i", 0.1103, 0.5234, 0.0902], ["H", "2i", 0.156, 0.0457, 0.875], ["H", "2i", 0.1787, 0.0718, 0.3442], ["H", "2i", 0.1801, 0.6699, 0.9123], ["H", "2i", 0.2274, 0.2764, 0.8969], ["H", "2i", 0.2711, 0.9139, 0.0565], ["H", "2i", 0.2787, 0.3267, 0.2297], ["H", "2i", 0.2648, 0.1618, 0.6405], ["H", "2i", 0.383, 0.794, 0.2882], ["H", "2i", 0.4655, 0.4297, 0.37], ["H", "2i", 0.4845, 0.2285, 0.081], ["H", "2i", 0.4915, 0.2299, 0.3736], ["Zn", "2i", 0.1003, 0.6426, 0.5214], ["C", "2i", 0.054, 0.9527, 0.8912], ["C", "2i", 0.128, 0.9217, 0.0371], ["C", "2i", 0.2008, 0.997, 0.277], ["C", "2i", 0.2049, 0.4616, 0.3529], ["C", "2i", 0.2067, 0.9442, 0.5959], ["C", "2i", 0.2482, 0.4333, 0.6996], ["C", "2i", 0.2554, 0.5654, 0.09], ["C", "2i", 0.2946, 0.6497, -0.0077], ["C", "2i", 0.3252, 0.0779, 0.6393], ["C", "2i", 0.3411, 0.4313, 0.2851], ["C", "2i", 0.3741, 0.3207, 0.9021], ["C", "2i", 0.3984, 0.5318, 0.1902], ["C", "2i", 0.4085, 0.0097, 0.3214], ["C", "2i", 0.4132, 0.4087, 0.8057], ["C", "2i", 0.4614, 0.8599, 0.6324], ["C", "2i", 0.4791, 0.8984, 0.3195], ["C", "2i", 0.4818, 0.7069, -0.0042], ["O", "2i", 0.0797, 0.359, 0.3688], ["O", "2i", 0.1039, 0.3294, 0.6461], ["O", "2i", 0.2322, 0.5856, 0.395], ["O", "2i", 0.2624, 0.5542, 0.6698]], "relaxed_in": "r²SCAN+rVV10", "before_relaxation": {"source": "a measured one from the Crystallography Open Database", "space_group": "P-1", "cell": {"a": 7.775, "b": 10.371, "c": 10.484, "alpha": 92.64, "beta": 107.41, "gamma": 106.53}, "sites": [["N", "2i", 0.1315, 0.0266, 0.1351], ["N", "2i", 0.279, 0.8386, 0.5947], ["H", "2i", 0.0363, 0.8327, 0.0414], ["H", "2i", 0.0492, 0.8809, 0.8271], ["H", "2i", 0.0788, 0.9281, 0.5649], ["H", "2i", 0.1206, 0.8964, 0.2728], ["H", "2i", 0.1304, 0.5278, 0.0905], ["H", "2i", 0.1483, 0.0394, 0.8843], ["H", "2i", 0.1683, 0.0513, 0.3353], ["H", "2i", 0.2053, 0.6628, 0.9325], ["H", "2i", 0.2403, 0.2857, 0.8829], ["H", "2i", 0.2514, 0.9105, 0.0526], ["H", "2i", 0.2743, 0.3409, 0.2335], ["H", "2i", 0.2779, 0.15, 0.6312], ["H", "2i", 0.3903, 0.8074, 0.2944], ["H", "2i", 0.4501, 0.4296, 0.3593], ["H", "2i", 0.4779, 0.2456, 0.0568], ["H", "2i", 0.4844, 0.2107, 0.358], ["Zn", "2i", 0.1057, 0.6451, 0.5254], ["C", "2i", 0.0563, 0.9549, 0.8934], ["C", "2i", 0.1236, 0.9205, 0.0343], ["C", "2i", 0.1939, 0.9914, 0.2719], ["C", "2i", 0.1996, 0.4648, 0.3524], ["C", "2i", 0.2122, 0.945, 0.594], ["C", "2i", 0.2495, 0.4356, 0.691], ["C", "2i", 0.2593, 0.5633, 0.095], ["C", "2i", 0.3034, 0.6446, 0.0013], ["C", "2i", 0.3295, 0.077, 0.6339], ["C", "2i", 0.3358, 0.4326, 0.287], ["C", "2i", 0.3693, 0.3264, 0.8899], ["C", "2i", 0.3983, 0.5317, 0.1959], ["C", "2i", 0.403, 0.0066, 0.318], ["C", "2i", 0.4123, 0.411, 0.7967], ["C", "2i", 0.4679, 0.8642, 0.6394], ["C", "2i", 0.4741, 0.8978, 0.3217], ["C", "2i", 0.4905, 0.6996, 0.008], ["O", "2i", 0.0719, 0.3646, 0.3637], ["O", "2i", 0.106, 0.3328, 0.6349], ["O", "2i", 0.2308, 0.5866, 0.3974], ["O", "2i", 0.265, 0.5542, 0.6655]]}}, "values": {"formation_energy_eV_per_atom": -0.263, "energy_above_hull_meV_per_atom": 169, "cohesive_energy_eV_per_atom": 5.04, "band_gap_eV": 3.16, "gap_is_direct": false, "least_direct_gap_eV": 3.18, "density_g_per_cm3": 1.71, "volume_Å3_per_atom": 9.19, "magnetic_order": "none", "covalent_groups_of_non_metals_per_formula_unit": {"C16H20N4": 1, "C9H6O4": 2}, "dimensions_of_bonding": 2, "is_polar": false, "nearest_neighbours_Å": {"H–C": 1.08, "C–O": 1.26, "N–C": 1.34, "C–C": 1.38, "N–Zn": 2.02}, "neighbours": {"N1": "3 C at 1.46 Å", "N2": "2 C at 1.34 Å (119° apart) and 1 Zn at 2.02 Å", "H1, H2, H3, H4, H5, H6, H7, H8, H9, H10, H11, H12, H13, H14, H15 and H16": "1 C at 1.08 to 1.11 Å", "Zn": "1 N at 2.02 Å and 4 O at 2.03 to 2.07 Å [ZnNO₄ square pyramid]", "C1, C2 and C3": "2 H at 1.09 to 1.11 Å (107 to 108° apart), 1 N at 1.46 Å and 1 C at 1.50 to 1.51 Å (N–C–C 111 to 112°)", "C4 and C6": "2 O at 1.26 to 1.27 Å (125 to 126° apart) and 1 C at 1.50 to 1.52 Å", "C5 and C15": "1 H at 1.08 Å, 1 N at 1.34 Å and 1 C at 1.38 to 1.39 Å (N–C–C 122 to 123°)", "C7, C8, C9, C11, C16 and C17": "1 H at 1.08 to 1.09 Å and 2 C at 1.38 to 1.40 Å (C–C–C 119 to 122°)", "C10": "2 H at 1.09 and 1.10 Å (106° apart) and 2 C at 1.50 and 1.52 Å (C–C–C 115°)", "C12, C13 and C14": "3 C at 1.39 to 1.50 Å", "O1, O2, O3 and O4": "1 C at 1.26 to 1.27 Å and 1 Zn at 2.03 to 2.07 Å (C–O–Zn 116 to 135°)"}, "shortest_distances_of_other_pairs_Å": {"Zn–Zn": 2.83}, "lowest_mixture_of_other_formulas": [{"formula": "C", "share_of_atoms": 0.4}, {"formula": "NH3·H2O", "space_group": "Pbca", "share_of_atoms": 0.35, "formation_energy_eV_per_atom": -0.675}, {"formula": "CH4", "space_group": "I-43m", "share_of_atoms": 0.125, "formation_energy_eV_per_atom": -0.258, "structure_is_from": "the Materials Project"}, {"formula": "H2O", "space_group": "R-3", "share_of_atoms": 0.075, "formation_energy_eV_per_atom": -1.067, "structure_is_from": "the Materials Project"}, {"formula": "ZnO", "space_group": "P6_3mc", "share_of_atoms": 0.05, "formation_energy_eV_per_atom": -1.665, "structure_is_from": "the Materials Project"}], "energy_above_that_mixture_meV_per_atom": 169}, "measured": ["Measured at 173 K: a = 7.775 Å, b = 10.371 Å, c = 10.484 Å, α = 92.64°, β = 107.41° and γ = 106.53° (Inorganica Chimica Acta 403, 78, 2013; COD 1517646). The relaxed volume is 4.0% smaller. In the measured cell, the relaxed fractional coordinates put every atom but H within 0.16 Å of its measured place, and every H within 0.32 Å. A measured place of H is often rough, above all where it was found with X-rays, which hardly see H and put it too near the atom that it is bonded to."], "notes_on_the_results": {"notes": ["DFT reaches this structure both by itself and after a learned potential has taken the relaxation's first steps. No distortion of lower symmetry was looked for, except any that an order of spins or orbitals brings, so the crystal may be unstable against one.", "The strongest bonds, judged by their lengths, form layers, and the shortest contact between those is H–H at 2.04 Å. Between atoms other than H it is C–C at 3.28 Å.", "No moments survive from a start with parallel spins.", "The band gap is indirect, from the zone-boundary point k = (0.5, 0, 0) to the zone-boundary point k = (0, 0.5, 0). The least direct gap lies at the zone-boundary point k = (−0.5, 0.5, 0.5). Here k is in the reciprocal axes of the conventional cell."]}, "run_times": {"relaxation_and_ground_state": ["The learned potential PET-MAD, first guess at the structure, which DFT may not use (80 atoms): 68 s on 4 vCPUs (AMD EPYC).", "r²SCAN+rVV10 single point, 2 runs (80 atoms, 12 k-points, spin-polarised): 16 to 18 s each on 16 vCPUs (AMD EPYC).", "r²SCAN+rVV10 relaxation, 3 runs (80 atoms): from 26 s (60 k-points, 2 steps) to 43 s (12 k-points, 14 steps) on 16 vCPUs (AMD EPYC), summing to 97 s.", "r²SCAN+rVV10 single point with band energies, 2 runs (80 atoms, 18 k-points): 27 s (bands at 51 k-points) and 42 s (bands at 94 k-points) on 16 vCPUs (AMD EPYC).", "Together these used 58 vCPU-minutes."]}}